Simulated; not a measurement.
{"formula": "LaZrTiIr2", "space_group": "I-4m2", "property": "Mössbauer parameters", "of": {"nucleus": "193Ir"}, "method": {"name": "r²SCAN", "program": "dft", "known_error": "These runs use's own PAW data, which differ from the ground state's."}, "notes": ["Spin–orbit coupling is left out, which can move the gradients at and beside Ir. In our tests it moved some heavy elements' by next to nothing, and Bi's in Bi₂Se₃ by over half."], "structure": {"cell": {"a": 4.434, "c": 10.921}, "sites": [["La", "2a", 0, 0, 0], ["Zr", "2c", 0, 0.5, 0.25], ["Ti", "2d", 0, 0.5, 0.75], ["Ir", "4e", 0, 0, 0.379]], "relaxed_in": "r²SCAN", "starting_structure": "a calculated one from the Alexandria database"}, "values": {"sites": {"Ir": {"isomer_shift_mm_per_s": 2.7, "quadrupole_splitting_mm_per_s": -3.49, "Vzz_1e21_V_per_m2": -22.4, "asymmetry": 0.24, "Vzz_axis": "along c (towards a neighbouring Ir)"}}}, "ground_state": {"method": "r²SCAN", "program": "dft", "energy_above_hull_meV_per_atom": 23, "magnetic_order": "none"}, "notes_on_the_results": {"notes": ["The parameters are for atoms at rest. Velocities are for the γ ray of 73 keV. The splitting has the sign of eQVzz, for the ground level's tabulated quadrupole moment Q of +751 mb (Stone, IAEA, INDC(NDS)-0833, 2021).", "By Löwdin's projections in the DFT code, Ir's d orbitals hold 8.02 electrons, and dxy + dx²−y² − (dxz + dyz)/2 − dz² is +0.02, with z along the axis of Vzz. These counts move charge from anions to cations, so they compare only between sites with like neighbours, and to about 0.03 electron. A positive imbalance makes Vzz more positive, but uneven p orbitals, which aren't counted, often outweigh it.", "The isomer shift is against Ir metal, from the density at the nucleus by a straight line that is fitted to the measured shifts of 7 sites. So few sites make the known error itself unsure, and five of them are complex ions, which we calculated in salts of our own choice."]}, "run_times": {"this_property": ["r²SCAN single point with electric field gradients (5 atoms, 4,000 k-points): 1.8 min on 4 vCPUs (Intel Xeon).", "r²SCAN single point with electric field gradients on a coarser k-mesh as a check (5 atoms, 1,600 k-points): 45 s on 4 vCPUs (Intel Xeon).", "r²SCAN single point (5 atoms, 864 k-points): 23 s on 4 vCPUs (AMD EPYC).", "Together these used 12 vCPU-minutes."]}}